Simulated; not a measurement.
{"formula": "LiGdF4", "space_group": "I4_1/a", "property": "relaxed structure and ground state", "method": {"name": "LAK", "program": "VASP 6.6.1", "in_general": "The crystal is relaxed with density functional theory in VASP, a plane-wave PAW code, using LAK, a meta-GGA functional, with spin. DFT starts from a learned potential's guess (PET-MAD or PET-OMat) where that lies near the starting structure, and from the starting structure too where the guess goes far. A few collinear magnetic orders are tried wherever a moment survives, and the relaxation keeps the starting symmetry unless such an order lowers it. All this is at 0 K, for perfectly ordered crystals, without zero-point energy, spin–orbit coupling, a Hubbard U or long-range dispersion forces. VASP gives the energies, forces and stresses, and our own optimiser moves the atoms and the cell, with the stress corrected for the finite cutoff."}, "caution": "Some of these results are doubtful; see the notes after them.", "values": {"volume_Å3_per_atom": 12.51, "density_g_per_cm3": 5.32, "formation_energy_eV_per_atom": -4.085, "band_gap_eV": 7.39, "least_direct_gap_eV": 7.39, "magnetic_order": "antiferromagnetic", "net_spin_moment_μB_per_formula_unit": 0.0, "largest_atomic_spin_moment_μB": 6.92}, "structure": {"origin_choice": 2, "cell": {"a": 5.213, "c": 11.043}, "sites": [["Li", "4a", 0, 0.25, 0.125], ["Gd", "4b", 0, 0.25, 0.625], ["F", "16f", 0.1584, 0.0268, 0.7949]], "relaxed_in": "LAK", "starting_structure": "a calculated one, made by putting other elements into a structure from the Materials Project or the Crystallography Open Database and relaxing it with the learned potential PET-OMat", "before_relaxation": {"space_group": "I4_1/a", "origin_choice": 2, "cell": {"a": 5.285, "c": 11.048}, "sites": [["Li", "4a", 0, 0.25, 0.125], ["Gd", "4b", 0, 0.25, 0.625], ["F", "16f", 0.1624, 0.0298, 0.7948]]}}, "notes_on_the_results": {"notes": ["Relaxed LiGdF₄: space group I4_1/a, 12 atoms in the primitive cell, 12.51 Å³ per atom, 5.32 g/cm³", "Neighbours: Li has 4 F at 1.88 Å [LiF₄ tetrahedron, angles 103 to 124°]. Gd has 8 F (4 at 2.30 and 4 at 2.36 Å) [GdF₈ triangular dodecahedron]. F has 1 Li at 1.88 Å and 2 Gd at 2.30 and 2.36 Å. The shortest Li–Gd distance is 3.69 Å, Li–Li 3.80 Å and Gd–Gd 3.80 Å.", "Formation energy: −4.085 eV per atom, from bcc Li (space group Im-3m), ferromagnetic hcp Gd (space group P6_3/mmc) and F₂ molecules.", "Magnetism: undecided, since the lowest states are too close to rank with confidence. One has a net moment of 7.0 μB per formula unit, and the results here are for another, which is antiferromagnetic, with no net moment. Spins are opposed in all of the Gd–Gd pairs at 3.80 Å and in none at 5.21 Å. The spins form alternating (001) layers, 2.8 Å apart. The moments within atomic spheres, whose radii are about 0.4 of each atom's shortest bond and so grow with it, are Gd ±6.92 μB.", "This is the lowest state found from seven collinear starts. On the structure relaxed from parallel spins, rougher runs with fewer k-points give the states these energies in meV per Gd, by the share of Gd–Gd pairs that are opposed: half at 3.80 Å and none at 5.21 Å, −0.7; this order (all at 3.80 Å and none at 5.21 Å), −0.2; parallel, 0; half at 3.80 Å and half at 5.21 Å, +0.2. With the full k-points, and relaxed only where that promised a gain, this state lies 0.2 meV per Gd below parallel spins. This order promised next to none, so its structure is the one to which the parallel start relaxed. The order that is lowest in the list ends 1.1 meV per Gd above this one. The gap depends on the order: in LAK and on the same k-points, the other state, with a net moment of 7.0 μB per formula unit, has a gap that is 0.10 eV narrower. The list leaves out further states, from +1.6 up.", "Band gap (LAK): 7.39 eV, direct, at a point near k = (0.22, 0.17, 1). The conduction bands are as low at the zone-boundary point k = (0.5, 0.5, 0), to within 0.01 eV. Here k is in the reciprocal axes of the conventional cell."]}, "run_times": {"this_calculation": ["VASP, LAK single point, 5 runs (spin-polarised, light settings): from 5.7 min (12 atoms, 32 k-points) to 20 min (24 atoms, 16 k-points) on 4 vCPUs (AMD EPYC), summing to 56 min.", "VASP, LAK single point, 8 runs (spin-polarised): from 11 min (12 atoms, 128 k-points) to 88 min (24 atoms, 64 k-points) on 16 vCPUs, summing to 4.9 h.", "The learned potential PET-OMat, finite-difference Hessian to precondition DFT's relaxation (12 atoms): 8 s on 4 vCPUs (AMD EPYC).", "VASP, LAK relaxation (12 atoms, 32 k-points, spin-polarised, 4 steps): 14 min on 16 vCPUs (AMD EPYC).", "VASP, LAK single point with band energies (12 atoms, 128 k-points, bands at 97 k-points, spin-polarised): 30 min on 16 vCPUs (AMD EPYC).", "Together these used 94 vCPU-hours."]}}